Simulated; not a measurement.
{"formula": "Gd2S3", "space_group": "Pnma", "property": "infrared spectrum", "method": {"name": "r²SCAN, from the harmonic vibrations at Γ and the Born charges, with those charges from Berry phases, and with the electronic permittivity in PBEsol", "program": "dft", "known_error": "In our tests of r²SCAN on 200 measured infrared and Raman lines of 41 crystals, half of the frequencies were within 1.6% and nine in ten within 7%, soft ones worst, but no intensity was compared with a measurement; none of those tests was on a magnet."}, "notes": ["By symmetry, the optical modes are 10Ag + 5B1g + 10B2g + 5B3g, seen in Raman spectra alone; 9B1u + 4B2u + 9B3u, seen in infrared spectra alone; and 5Au, seen in neither.", "Only a few kinds of bond are examined in naming a mode's motion, so it may also stretch others.", "The lines are at their harmonic, transverse frequencies. Stability away from Γ wasn't calculated. Intensities are areas, averaged over directions and for a mole of the formula as it's written. A relative one has the largest as 100, and is null where symmetry forbids the line. Brackets give the direction of the field that is absorbed. Only the main shares of the kinetic energy are given.", "The remaining notes are on the crystal's structure and ground state.", "r²SCAN can choose the wrong magnetic order, or give one to a crystal that really has none."], "caution": "Some of these results are doubtful; see the notes after them.", "structure": {"cell": {"a": 7.373, "b": 3.939, "c": 15.319}, "sites": [["Gd", "4c", 0.1412, 0.25, 0.2048], ["Gd", "4c", 0.2657, 0.25, 0.9572], ["S", "4c", 0.0107, 0.25, 0.3922], ["S", "4c", 0.1504, 0.25, 0.7813], ["S", "4c", 0.3754, 0.25, 0.5677]], "relaxed_in": "r²SCAN", "starting_structure": "a measured one from the Crystallography Open Database"}, "values": {"infrared_active_lines": 22, "strongest_line_cm-1": 202, "its_intensity_km_per_mol": 625, "total_intensity_km_per_mol": 2596, "highest_polar_longitudinal_frequency_cm-1": 337, "lines": [{"frequency_cm-1": 44, "symmetry": "Ag", "relative_intensity": null, "raman_active": true, "kinetic_energy": "Gd 89%"}, {"frequency_cm-1": 49, "symmetry": "Au", "relative_intensity": null, "raman_active": false, "kinetic_energy": "Gd 80%, S 20%"}, {"frequency_cm-1": 54, "symmetry": "B1g", "relative_intensity": null, "raman_active": true, "kinetic_energy": "Gd 85%, S 15%"}, {"frequency_cm-1": 55, "symmetry": "B1u (∥ c)", "relative_intensity": 0, "raman_active": false, "kinetic_energy": "Gd 81%, S 19%"}, {"frequency_cm-1": 67, "symmetry": "B3u (∥ a)", "relative_intensity": 2, "raman_active": false, "kinetic_energy": "Gd 91%"}, {"frequency_cm-1": 76, "symmetry": "B2u (∥ b)", "relative_intensity": 0, "raman_active": false, "kinetic_energy": "Gd 91%"}, {"frequency_cm-1": 77, "symmetry": "Ag", "relative_intensity": null, "raman_active": true, "kinetic_energy": "Gd 93%"}, {"frequency_cm-1": 78, "symmetry": "B3g", "relative_intensity": null, "raman_active": true, "kinetic_energy": "Gd 93%"}, {"frequency_cm-1": 79, "symmetry": "B2g", "relative_intensity": null, "raman_active": true, "kinetic_energy": "Gd 94%"}, {"frequency_cm-1": 83, "symmetry": "B1g", "relative_intensity": null, "raman_active": true, "kinetic_energy": "Gd 92%"}, {"frequency_cm-1": 83, "symmetry": "Au", "relative_intensity": null, "raman_active": false, "kinetic_energy": "Gd 96%"}, {"frequency_cm-1": 87, "symmetry": "B3g", "relative_intensity": null, "raman_active": true, "kinetic_energy": "Gd 96%"}, {"frequency_cm-1": 91, "symmetry": "B3u (∥ a)", "relative_intensity": 0, "raman_active": false, "kinetic_energy": "Gd 86%"}, {"frequency_cm-1": 92, "symmetry": "B2g", "relative_intensity": null, "raman_active": true, "kinetic_energy": "Gd 86%"}, {"frequency_cm-1": 99, "symmetry": "Ag", "relative_intensity": null, "raman_active": true, "kinetic_energy": "Gd 94%"}, {"frequency_cm-1": 113, "symmetry": "B1u (∥ c)", "relative_intensity": 21, "raman_active": false, "kinetic_energy": "Gd 83%, S 17%"}, {"frequency_cm-1": 114, "symmetry": "B3u (∥ a)", "relative_intensity": 2, "raman_active": false, "kinetic_energy": "Gd 94%"}, {"frequency_cm-1": 124, "symmetry": "B2g", "relative_intensity": null, "raman_active": true, "kinetic_energy": "Gd 92%"}, {"frequency_cm-1": 141, "symmetry": "B2g", "relative_intensity": null, "raman_active": true, "kinetic_energy": "Gd 93%"}, {"frequency_cm-1": 141, "symmetry": "Ag", "relative_intensity": null, "raman_active": true, "kinetic_energy": "Gd 92%"}, {"frequency_cm-1": 143, "symmetry": "B1u (∥ c)", "relative_intensity": 14, "raman_active": false, "kinetic_energy": "Gd 69%, S 31%"}, {"frequency_cm-1": 165, "symmetry": "B1u (∥ c)", "relative_intensity": 23, "raman_active": false, "kinetic_energy": "Gd 52%, S 48%"}, {"frequency_cm-1": 179, "symmetry": "B3u (∥ a)", "relative_intensity": 84, "raman_active": false, "kinetic_energy": "S 79%, Gd 21%", "motion": "stretches Gd–S"}, {"frequency_cm-1": 188, "symmetry": "B1u (∥ c)", "relative_intensity": 0, "raman_active": false, "kinetic_energy": "S 87%"}, {"frequency_cm-1": 189, "symmetry": "Ag", "relative_intensity": null, "raman_active": true, "kinetic_energy": "S 94%", "motion": "stretches Gd–S"}, {"frequency_cm-1": 190, "symmetry": "B2g", "relative_intensity": null, "raman_active": true, "kinetic_energy": "S 94%", "motion": "stretches Gd–S"}, {"frequency_cm-1": 193, "symmetry": "B3u (∥ a)", "relative_intensity": 9, "raman_active": false, "kinetic_energy": "S 97%", "motion": "stretches Gd–S"}, {"frequency_cm-1": 194, "symmetry": "B2u (∥ b)", "relative_intensity": 41, "raman_active": false, "kinetic_energy": "S 91%", "motion": "stretches Gd–S"}, {"frequency_cm-1": 197, "symmetry": "Au", "relative_intensity": null, "raman_active": false, "kinetic_energy": "S 82%, Gd 18%", "motion": "stretches Gd–S"}, {"frequency_cm-1": 198, "symmetry": "B1g", "relative_intensity": null, "raman_active": true, "kinetic_energy": "S 84%, Gd 16%", "motion": "stretches Gd–S"}, {"frequency_cm-1": 200, "symmetry": "B3u (∥ a)", "relative_intensity": 17, "raman_active": false, "kinetic_energy": "S 94%", "motion": "stretches Gd–S"}, {"frequency_cm-1": 202, "symmetry": "Ag", "relative_intensity": null, "raman_active": true, "kinetic_energy": "S 87%", "motion": "stretches Gd–S"}, {"frequency_cm-1": 202, "symmetry": "B2u (∥ b)", "relative_intensity": 100, "raman_active": false, "kinetic_energy": "S 80%, Gd 20%", "motion": "stretches Gd–S"}, {"frequency_cm-1": 212, "symmetry": "B1u (∥ c)", "relative_intensity": 78, "raman_active": false, "kinetic_energy": "S 80%, Gd 20%", "motion": "stretches Gd–S"}, {"frequency_cm-1": 216, "symmetry": "B3g", "relative_intensity": null, "raman_active": true, "kinetic_energy": "S 97%", "motion": "stretches Gd–S"}, {"frequency_cm-1": 217, "symmetry": "B2g", "relative_intensity": null, "raman_active": true, "kinetic_energy": "S 93%", "motion": "stretches Gd–S"}, {"frequency_cm-1": 220, "symmetry": "Au", "relative_intensity": null, "raman_active": false, "kinetic_energy": "S 95%", "motion": "stretches Gd–S"}, {"frequency_cm-1": 222, "symmetry": "B3g", "relative_intensity": null, "raman_active": true, "kinetic_energy": "S 94%"}, {"frequency_cm-1": 226, "symmetry": "Au", "relative_intensity": null, "raman_active": false, "kinetic_energy": "S 100%", "motion": "stretches Gd–S"}, {"frequency_cm-1": 228, "symmetry": "Ag", "relative_intensity": null, "raman_active": true, "kinetic_energy": "S 93%", "motion": "stretches Gd–S"}, {"frequency_cm-1": 228, "symmetry": "B1g", "relative_intensity": null, "raman_active": true, "kinetic_energy": "S 99%"}, {"frequency_cm-1": 233, "symmetry": "B2u (∥ b)", "relative_intensity": 11, "raman_active": false, "kinetic_energy": "S 97%", "motion": "stretches Gd–S"}, {"frequency_cm-1": 235, "symmetry": "Ag", "relative_intensity": null, "raman_active": true, "kinetic_energy": "S 99%", "motion": "stretches Gd–S"}, {"frequency_cm-1": 240, "symmetry": "B1g", "relative_intensity": null, "raman_active": true, "kinetic_energy": "S 95%", "motion": "stretches Gd–S"}, {"frequency_cm-1": 240, "symmetry": "B3g", "relative_intensity": null, "raman_active": true, "kinetic_energy": "S 97%", "motion": "stretches Gd–S"}, {"frequency_cm-1": 246, "symmetry": "B2g", "relative_intensity": null, "raman_active": true, "kinetic_energy": "S 92%"}, {"frequency_cm-1": 250, "symmetry": "B1u (∥ c)", "relative_intensity": 2, "raman_active": false, "kinetic_energy": "S 98%"}, {"frequency_cm-1": 252, "symmetry": "B2g", "relative_intensity": null, "raman_active": true, "kinetic_energy": "S 98%", "motion": "stretches Gd–S"}, {"frequency_cm-1": 255, "symmetry": "B3u (∥ a)", "relative_intensity": 2, "raman_active": false, "kinetic_energy": "S 96%", "motion": "stretches Gd–S"}, {"frequency_cm-1": 286, "symmetry": "B1u (∥ c)", "relative_intensity": 1, "raman_active": false, "kinetic_energy": "S 98%", "motion": "stretches Gd–S"}, {"frequency_cm-1": 290, "symmetry": "B2g", "relative_intensity": null, "raman_active": true, "kinetic_energy": "S 90%", "motion": "stretches Gd–S"}, {"frequency_cm-1": 292, "symmetry": "Ag", "relative_intensity": null, "raman_active": true, "kinetic_energy": "S 98%", "motion": "stretches Gd–S"}, {"frequency_cm-1": 300, "symmetry": "B3u (∥ a)", "relative_intensity": 9, "raman_active": false, "kinetic_energy": "S 86%", "motion": "stretches Gd–S"}, {"frequency_cm-1": 302, "symmetry": "Ag", "relative_intensity": null, "raman_active": true, "kinetic_energy": "S 98%", "motion": "stretches Gd–S"}, {"frequency_cm-1": 321, "symmetry": "B3u (∥ a)", "relative_intensity": 0, "raman_active": false, "kinetic_energy": "S 96%", "motion": "stretches Gd–S"}, {"frequency_cm-1": 336, "symmetry": "B2g", "relative_intensity": null, "raman_active": true, "kinetic_energy": "S 98%", "motion": "stretches Gd–S"}, {"frequency_cm-1": 337, "symmetry": "B1u (∥ c)", "relative_intensity": 0, "raman_active": false, "kinetic_energy": "S 99%", "motion": "stretches Gd–S"}]}, "ground_state": {"method": "r²SCAN", "program": "dft", "energy_above_hull_meV_per_atom": 0, "magnetic_order": "antiferromagnetic"}, "notes_on_the_results": {"notes": ["HSE06 gave no electronic permittivity. The response to a field didn't converge with the k-points of our usual mesh, and no finer one was run. So PBEsol stood in for HSE06. In our tests PBEsol+U's value was 8 to 34% above HSE06's in seven magnets, and 81% in one with a narrow gap, so it doesn't compare well with another crystal's in HSE06.", "The second strongest line, at 179 cm⁻¹, is 84% as strong as the strongest, so a small error could make them change places.", "The Born charges, as means over directions and each element's atoms, are 4.00 for Gd and −2.67 for S. A line's dipole needn't follow from the mean Born charges, since their principal values run from −3.14 to −2.03 for S.", "The remaining notes are on the crystal's structure and ground state.", "At its size, the gap in r²SCAN is typically 20 to 40% too narrow, by our tests, and can be under half the real one."]}, "run_times": {"this_property": ["r²SCAN finite-difference Γ-point phonons with their ground state (20 atoms, 48 k-points, spin-polarised): 16 min on 16 vCPUs (AMD EPYC).", "r²SCAN single point with Berry-phase polarisation, 21 runs (20 atoms, 150 k-points, spin-polarised): 37 s to 4.2 min each on 16 vCPUs, summing to 28 min.", "HSE06 single point (20 atoms, 16 k-points, spin-polarised): 67 s on 16 vCPUs (AMD EPYC).", "HSE06 DFPT permittivity and Born charges with their ground state (20 atoms, 16 k-points, spin-polarised): 35 min on 32 vCPUs (AMD EPYC).", "PBEsol single point (20 atoms, 24 k-points, spin-polarised): 27 s on 4 vCPUs (AMD EPYC).", "PBEsol single point (20 atoms, 100 k-points, spin-polarised): 29 s on 16 vCPUs (AMD EPYC).", "PBEsol single point with band energies, 2 runs (20 atoms, 100 k-points, spin-polarised): 22 s (bands at 8 k-points) and 45 s (bands at 87 k-points) on 16 vCPUs (AMD EPYC).", "PBEsol DFPT permittivity and Born charges with their ground state (20 atoms, 100 k-points, further k-points of its own for the field's response, spin-polarised): 3.9 min on 16 vCPUs (AMD EPYC).", "Together these used 32 vCPU-hours."]}}